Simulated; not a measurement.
{"formula": "C12H24CaCl2N6O7", "space_group": "C2", "property": "Pockels effect", "method": {"name": "r²SCAN perturbation theory for χ⁽²⁾, the Raman tensors and the Born charges, and r²SCAN+rVV10 finite displacements for the vibrations at Γ, in a clamped cell at 0 K and at low optical frequency", "program": "The DFT code, with our own scripts for combining those by Veithen, Gonze and Ghosez's formula", "known_error": "The error of these figures isn't known, since our tests against measurement counted no such run."}, "notes": ["The groups that contain hydrogen are held in one orientation here. In a real crystal such groups often turn or are disordered, which can average their share of the effect away.", "The remaining notes are on the crystal's structure and ground state.", "The gap in r²SCAN+rVV10 is typically 20 to 30% too narrow, by our tests."], "structure": {"cell": {"a": 20.561, "b": 5.013, "c": 10.651, "beta": 115.81}, "sites": [["Ca", "2a", 0, 0.0121, 0], ["C", "4c", 0.0766, 0.517, 0.9199], ["C", "4c", 0.1001, 0.3854, 0.8168], ["C", "4c", 0.1806, 0.3201, 0.8939], ["C", "4c", 0.2122, 0.1959, 0.8061], ["C", "4c", 0.2255, 0.9084, 0.6684], ["C", "4c", 0.2278, 0.7715, 0.21], ["O", "2b", 0, 0.9851, 0.5], ["O", "4c", 0.064, 0.763, 0.9063], ["O", "4c", 0.0743, 0.3689, 0.0126], ["O", "4c", 0.0872, 0.9511, 0.2351], ["N", "4c", 0.0858, 0.5665, 0.6979], ["N", "4c", 0.1836, 0.9678, 0.7298], ["N", "4c", 0.2205, 0.5866, 0.2977], ["H", "4c", 0.0324, 0.1024, 0.4816], ["H", "4c", 0.0339, 0.6364, 0.6564], ["H", "4c", 0.0692, 0.2021, 0.7764], ["H", "4c", 0.0779, 0.8033, 0.2846], ["H", "4c", 0.0941, 0.1069, 0.2951], ["H", "4c", 0.0928, 0.4735, 0.6183], ["H", "4c", 0.1208, 0.7352, 0.7238], ["H", "4c", 0.1793, 0.5769, 0.3261], ["H", "4c", 0.1856, 0.1873, 0.9791], ["H", "4c", 0.1898, 0.9322, 0.1671], ["H", "4c", 0.2101, 0.5024, 0.9412], ["H", "4c", 0.2182, 0.7405, 0.6002], ["Cl", "4c", 0.0919, 0.4408, 0.4113]], "relaxed_in": "r²SCAN+rVV10", "starting_structure": "a measured one from the Crystallography Open Database"}, "values": {"largest_r_pm_per_V": null, "largest_n3r_pm_per_V": null, "largest_n3r_over_the_permittivity_along_the_field_pm_per_V": null}, "ground_state": {"method": "r²SCAN+rVV10", "program": "dft", "energy_above_hull_meV_per_atom": 126, "magnetic_order": "none"}, "notes_on_the_results": {"notes": ["This run failed a check, so its figures are only in these notes, as calculated, and aren't given as values. A polar vibration, at 22 cm⁻¹, is too near zero to tell whether the crystal would distort, since for such a vibration a real frequency under 46 cm⁻¹ can't be told from an imaginary one. That vibration's kinetic energy is 45% O, 25% C and 14% N. The polar vibrations' springs are so weak, above all that of the one at 55 cm⁻¹, that an error of 0.06 eV/Å² in the force constants could change the result by more than a quarter. That vibration's kinetic energy is 29% C, 26% N, 22% O and 11% Cl. The polar vibrations' springs are so weak, above all that of the one at 22 cm⁻¹, that an error of 0.06 eV/Å² in the force constants could change the result by more than a quarter.", "The electrons' response keeps r²SCAN's own gap, which is about 5.0 eV on its k-mesh, though a mesh can miss the band edges. The cell is clamped, as above its acoustic resonances, so the part that a piezoelectric strain adds is left out.", "r in pm/V, with its electrons' and its ions' parts in brackets, and x along a, y along b and z normal to both: r₂₂ = −2.08 (−0.35, −1.74), r₆₃ = −1.96 (−0.04, −1.92), r₅₂ = +1.36 (−0.02, +1.39), r₁₂ = +1.28 (+0.26, +1.02), r₃₂ = +0.73 (0.00, +0.73), r₄₁ = +0.47 (−0.02, +0.50), and the other independent entries are smaller.", "The largest coefficient for any polarisation of the light and direction of the field is 2.39 pm/V, for light polarised at θ = 51° from z and φ = 0° from x, and a field along b. The clamped permittivity along that field is 5.58.", "Of that coefficient, taken as positive, the electrons give +0.13 pm/V and the ions +2.26. The ions' largest parts come from the vibrations at 126 cm⁻¹ (+0.83 pm/V, with its kinetic energy 27% on C, 23% on O, 23% on N and 20% on Ca), 55 cm⁻¹ (+0.68 pm/V, with 29% on C, 26% on N, 22% on O and 11% on Cl) and 88 cm⁻¹ (+0.51 pm/V, with 58% on Cl, 16% on O and 14% on C). With the force constants stiffer by an assumed error of 0.06 eV/Å², the largest r would be about 1.89 pm/V. With them as much softer, it could change far more.", "The electrons' refractive index n at low frequency is 1.526 for light polarised at θ = 30° from z and φ = 0° from x; 1.616 along b; 1.641 at θ = 60° from z and φ = 180° from x (x lies along a, and z is normal to a and b). A field E changes the refractive index n by −n³rE/2.", "The product n³r reaches 9.15 pm/V, for light polarised at θ = 81° from z and φ = 117° from x, and a field at θ = 46° from z and φ = −86° from x. There n is 1.621 and r is 2.15 pm/V, of which the electrons give +0.16 pm/V and the ions +1.98. The ions' largest parts come from the vibrations at 22 cm⁻¹ (+1.42 pm/V, with its kinetic energy 45% on O, 25% on C and 14% on N) and 126 cm⁻¹ (+0.67 pm/V, with 27% on C, 23% on O, 23% on N and 20% on Ca). With the force constants stiffer by an assumed error of 0.06 eV/Å², the r in the largest n³r would be about 0.98 pm/V. With them as much softer, it could change far more.", "The ratio of n³r to the clamped permittivity along the field reaches 1.71 pm/V, for light polarised at θ = 83° from z and φ = 123° from x, and a field at θ = 32° from z and φ = −103° from x. There n is 1.620, the clamped permittivity is 5.23, and r is 2.10 pm/V, of which the electrons give +0.14 pm/V and the ions +1.96. The ions' largest part comes from the vibration at 22 cm⁻¹ (+1.90 pm/V, with its kinetic energy 45% on O, 25% on C and 14% on N). With the force constants stiffer by an assumed error of 0.06 eV/Å², the r in the largest n³r over the permittivity would be about 0.61 pm/V. With them as much softer, it could change far more."]}, "run_times": {"this_property": ["r²SCAN DFPT Raman tensors and χ⁽²⁾ with their ground state (52 atoms, 18 k-points, 32-point k-mesh for the density and further k-points of its own for the field's response): 2.1 min on 16 vCPUs (Intel Xeon).", "r²SCAN+rVV10 finite-difference Γ-point phonons with their ground state (52 atoms, 24 k-points): 25 min on 16 vCPUs (Intel Xeon).", "r²SCAN DFPT permittivity and Born charges with their ground state (52 atoms, 24 k-points, further k-points of its own for the field's response): 36 s on 16 vCPUs (Intel Xeon).", "Together these used 7.4 vCPU-hours."]}}